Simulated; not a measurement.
{"formula": "HgZnTe2", "space_group": "Cm", "property": "orbital make-up of the electronic states", "method": {"name": "r²SCAN+rVV10, with Löwdin's projections of the states", "program": "our DFT code", "known_error": "In our tests on 61 crystals, our DFT code and VASP agreed within 0.05 eV on a centre and 1 point on a share nine times in ten, but another choice of orbitals often changes a share by 10 to 60% of itself, and typically moves a centre by 0.1 eV, or by 0.3 for an early metal's d and 0.7 for a metal's p."}, "notes": ["Our DFT code projects the states on free atoms' orbitals, made orthogonal by Löwdin's method, and our own script averages over energy, so counts and shares are approximate.", "A shell's centre is the mean energy of the middle 80% of its filled states, over all its element's atoms, and its marks are the means around their 10% and 90% points. Its count includes its share of the bonds, so a formally empty shell has one too.", "In our tests against measurement (in arXiv:1505.05245 and arXiv:2007.11150), r²SCAN put the d states of Zn and Cd 1.6 to 3.2 eV too high.", "Energies are from the valence-band top, and states are counted down to −17 eV. A shell may have gaps between its marks, so its centre is a mean and needn't be a level. Weight in a distant band can pull a mark far out, and the centre too.", "The shares of the highest filled and the lowest empty state are means over any states that are degenerate with them. Those within 0.3 eV can differ, since a flatter band nearby can outweigh that state.", "These states are calculated without spin–orbit coupling, which would split Hg 5d and Te 5p, and could mix or swap the make-up of the band edges.", "The remaining notes are on the crystal's structure and ground state.", "The ground state's two gaps alone don't show whether spin–orbit coupling has inverted the bands.", "Without spin–orbit coupling, a narrow gap in r²SCAN+rVV10 of a compound of Sb, Te, Hg or Tl can be too wide as well as too narrow.", "With spin–orbit coupling a gap in r²SCAN+rVV10 is usually too narrow, unless the bands are inverted, so it needn't be nearer the real one than the gap without."], "caution": "Some of these results are doubtful; see the notes after them.", "structure": {"cell": {"a": 14.747, "b": 4.436, "c": 7.739, "beta": 99.67}, "sites": [["Hg", "2a", 0, 0, 0], ["Hg", "2a", 0.2449, 0, 0.7335], ["Zn", "2a", 0.4938, 0, 0.4837], ["Zn", "2a", 0.7486, 0, 0.2426], ["Te", "2a", 0.194, 0, 0.0683], ["Te", "2a", 0.4384, 0, 0.7892], ["Te", "2a", 0.6747, 0, 0.5302], ["Te", "2a", 0.9301, 0, 0.3169]], "relaxed_in": "r²SCAN+rVV10", "starting_structure": "a calculated one from the Alexandria database"}, "values": {"filled_shells": {"Hg 5d": {"electrons_per_atom": 10.0, "centre_eV": -7.02, "lower_mark_eV": -7.3, "upper_mark_eV": -6.2}, "Zn 3d": {"electrons_per_atom": 10.0, "centre_eV": -7.15, "lower_mark_eV": -7.3, "upper_mark_eV": -6.9}, "Te 5s": {"electrons_per_atom": 1.9, "centre_eV": -11.35, "lower_mark_eV": -11.9, "upper_mark_eV": -7.5}, "Te 5p": {"electrons_per_atom": 4.9, "centre_eV": -2.56, "lower_mark_eV": -5.9, "upper_mark_eV": -0.9}}, "shares_within_0.3_eV_of_the_valence_band_top_percent": {"Te 5p": 90, "Hg 5d": 5, "Zn 3d": 2, "the rest": 3}, "shares_within_0.3_eV_of_the_conduction_band_bottom_percent": {"Te 5s": 24, "Te 5p": 17, "the rest": 58}, "shares_of_the_highest_filled_state_percent": {"Te 5p": 91, "Hg 5d": 6, "Zn 3d": 2, "the rest": 2}, "shares_of_the_lowest_empty_state_percent": {"Te 5s": 29, "Te 5p": 4, "the rest": 66}}, "ground_state": {"method": "r²SCAN+rVV10", "program": "our DFT code", "energy_above_hull_meV_per_atom": 8, "magnetic_order": "none"}, "notes_on_the_results": {"notes": ["At the conduction-band bottom the band is so light that few k-points lie near it, so the shares within 0.3 eV of it may be off by 10 points.", "The rest of the states lies in shells that aren't named, such as most elements' outer s, or in no orbital, as between the atoms. At the conduction-band bottom it is so large that the named shells are a poor description. Most metals' empty p shells aren't projected on, so their neighbours' counts and shares take in part of that weight."]}, "run_times": {"this_property": ["Our DFT code, r²SCAN+rVV10 single point with density of states (8 atoms, 196 k-points, 1,352-point k-mesh for the density of states): 80 s on 16 vCPUs (AMD EPYC)."]}}